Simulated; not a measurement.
{"formula": "Ba2PtZn", "space_group": "R3m", "property": "one free layer's structure and bands, and the energy to peel it off the crystal", "method": {"name": "r²SCAN+rVV10", "program": "dft", "known_error": "In our tests its exfoliation energies lay within the wide scatter of measurements for three crystals and 35% under the one measurement for a fourth, and of gapless layers only graphene has been compared, whose work function it put 0.3 eV too low."}, "notes": ["Those differ slightly, which adds to the error of any difference between the runs, and can by itself fail a check.", "The layer's values leave out spin–orbit coupling.", "The layer was relaxed with about 14 Å of vacuum between its images, keeping its symmetry, and wasn't tested for distortions or unstable vibrations. Its cell is converged to about 0.3% by its stress, with any steps made between relaxations in fixed cells.", "The space group and the ground state are the bulk crystal's, as are the sizes of the errors in the later notes, though their warnings about the method hold for the layer too."], "caution": "Some of these results are doubtful; see the notes after them.", "structure": {"free_layer": {"layer_group_in_its_standard_setting": "p-6m2", "cell": {"a": 4.513, "b": 4.513, "gamma": 120.0}, "columns": ["element", "x", "y", "height_Å"], "atoms": [["Ba", 0.0, 0.0, -2.055], ["Ba", 0.0, 0.0, 2.055], ["Pt", 0.3333, 0.6667, 0.0], ["Zn", 0.6667, 0.3333, 0.0]], "relaxed_in": "r²SCAN+rVV10"}, "bulk_crystal": {"cell": {"a": 4.505, "c": 25.042}, "sites": [["Ba", "3a", 0, 0, 0], ["Ba", "3a", 0, 0, 0.1669], ["Pt", "3a", 0, 0, 0.4164], ["Zn", "3a", 0, 0, 0.7502]], "relaxed_in": "r²SCAN+rVV10", "starting_structure": "a calculated one from the Alexandria database"}}, "values": {"exfoliation_energy_meV_per_Å2": 35.4, "exfoliation_energy_meV_per_atom": 156, "layer_band_gap_eV": 0.0, "layer_states_at_fermi_level_per_eV_per_atom": 1.0, "layer_work_function_eV": 2.61, "layer_magnetic_order": "none", "layer_thickness_between_outermost_nuclei_Å": 4.11, "layer_strain_when_freed_percent": 0.2, "layer_spacing_in_the_crystal_Å": 8.35, "shortest_contact_between_layers_Å": 4.91}, "ground_state": {"method": "r²SCAN+rVV10", "program": "dft", "energy_above_hull_meV_per_atom": 0, "magnetic_order": "none"}, "notes_on_the_results": {"notes": ["The shortest contact between the crystal's layers is Ba–Ba, which may be partly a chemical bond, unlike those in the van der Waals crystals of our tests."]}, "run_times": {"this_property": ["r²SCAN+rVV10 single point (4 atoms, 1,152 k-points): 69 s on 4 vCPUs (AMD EPYC).", "r²SCAN+rVV10 single point (4 atoms, 1,152 k-points): 28 s on 16 vCPUs (AMD EPYC).", "r²SCAN+rVV10 single point, 4 runs (4 atoms, 144 k-points, cell with vacuum): from 26 s to 2.8 min (spin-polarised) on 4 vCPUs (AMD EPYC), summing to 6.3 min.", "r²SCAN+rVV10 relaxation in a fixed cell, 3 runs (4 atoms, 144 k-points, cell with vacuum): from 62 s (3 steps) to 80 s (4 steps) on 4 vCPUs (AMD EPYC), summing to 3.6 min.", "r²SCAN+rVV10 single point with band energies (4 atoms, 144 k-points, bands at 90 k-points, cell with vacuum): 40 s on 4 vCPUs (AMD EPYC).", "Together these used 54 vCPU-minutes."]}}